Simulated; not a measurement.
{"material": "amorphous La₂O₃", "defect": "Ga in place of La", "method": "These results are calculated by density functional theory, in the hybrid HSE06 unless a key names another functional. The film is modelled by 6 periodic cells, with no surface, which were chosen from 9 for a low energy and a wide gap. First the learned potential PET-MAD-S 1.6 quenched them from the melt at about 400 K/ps, with springs to keep hot anions from pairing. r²SCAN then aged each by keeping whichever of over 100 local disturbances lowered it, and r²SCAN+rVV10 relaxed it to zero stress. Plain r²SCAN then relaxed its atoms once more. Each site is a random La atom of a cell. The film only relaxes about the defect, and isn't melted or annealed with it, so an impurity that was there during growth may be bonded otherwise. Our plane-wave PAW DFT code relaxed each charge at fixed volume and spin, first in r²SCAN (500 eV) from distorted starts and from the neighbouring charges' structures, and then in HSE06 (450 eV) from the best of those, at Γ. Spin–orbit coupling and zero-point motion are left out. Charged cells have Kumagai and Oba's correction, and vertical levels that of Gake et al., both in our own code, with the film's dielectric constants from perturbation theory in r²SCAN, at Γ in one to three of its cells.", "known_error": "In our tests, mostly on vacancies, H and main-group guests in oxides and nitrides, a site's thermodynamic level in HSE06 moved by 0.05 eV in VASP at the same structures (root mean square), by 0.2 in a cell four times as large, and by 0.2 with 60% more starts, which moved a mean of six sites by 0.1. Most hardly moved, and a few by 1 eV or more. Those starts moved HSE06's vertical levels by 0.4 eV, and formation energies in both HSE06 and r²SCAN by 0.2, apart from two sites in Si₃N₄. Where we compared them, HSE06's gaps of such cells lay from about 1.5 eV under measured ones (SiO₂ and AlN) to about 1 over (Nb₂O₅), so whether a level near an edge is in a real film's gap isn't settled.", "check_against_measurements": "In HSE06, eleven vertical levels in amorphous oxides were 0.9 eV from measured absorption, photoemission and detrapping energies (root mean square), which misses our bar of 0.6, though an absorption also has the attraction that these leave out. The error in a change was 1.2 eV, against 2.1 for predicting none. HSE06's thermodynamic levels in two silicate glasses failed against redox potentials in melts: under 80% of pairs were in order, and changes were worse than predicting none. A melt compensates each charge and these cells don't, and the errors follow the defect's charge, by about 1 eV for each unit.", "definitions": "A level is the Fermi level at which two relaxed charges are equal in energy, whatever barrier lies between them. A vertical level keeps the atoms of its first charge, and has no attraction between electron and hole. Each method's edges are its own highest filled and lowest empty levels of the same cell with nothing added. They can be tail states, and they and the film's own traps can lie on the miscoordinated atoms that a fast quench leaves. U is the level at which a charge gains an electron less that at which it loses one. It is given only at sites where every carrier is on or beside the defect, and the spin on the Ga changes in both steps with no bond between anions made or broken, so its mean needn't be the difference of the mean levels. A carrier counts as spread if under about half of it lies in a sphere of 15 atoms' volume. So small a cell can't hold a shallow, hydrogen-like state. A state with no unpaired electron is spin-restricted. Each method has its own state of each charge, which is the lowest that it found, except that one with a spread carrier has to be 0.7 eV lower to count, and one with a carrier trapped elsewhere 0.5 eV. Charges that weren't tried can be lower, as the film itself can trap further carriers. A bond is any contact within 0.45 Å of the covalent radii's sum that no third atom bridges at over 80°. Formation energies have the Fermi level at the method's own valence edge, and exchange atoms with α-Ga and double hcp La. They leave out what the glass itself gained, where undoing the defect shows a gain. If the Ga held all the change, its formal valence would be the charge plus 3. An atom's spin or share is that in its Voronoi cell.", "charges_tried": ["+1", "0", "−1", "−2"], "site": "3 of 6", "caution": "Some of these results are doubtful; see the notes after them.", "place_angstrom": [4.31, 4.54, 11.42], "bonds_of_the_La_that_was_there_in_r2scan": "O at 2.30, O at 2.33, O at 2.33, O at 2.35, O at 2.52, O at 2.74 Å", "the_host_cells_atoms_by_number_of_bonds_in_r2scan": {"La": {"5": 4, "6": 26, "7": 11, "8": 1}, "O": {"3": 3, "4": 49, "5": 10, "6": 1}}, "structure_before_relaxing_made_from_the_r2scan_host": {"lattice_angstrom": [[12.016, 0.162, -0.108], [0.164, 12.496, -0.089], [-0.107, -0.09, 12.37]], "positions_angstrom": {"La1": [8.09, 1.04, 2.44], "La2": [10.42, 8.41, 5.29], "La3": [-0.1, 2.39, 2.33], "La4": [3.98, 11.62, 10.92], "La5": [6.99, 3.82, 8.95], "La6": [6.84, 1.63, 11.67], "La7": [10.46, 0.33, 5.22], "La8": [6.87, 6.96, 11.58], "La9": [8.24, 8.17, 2.29], "La10": [6.95, 2.65, 5.37], "La11": [9.88, 7.03, 9.17], "La12": [1.73, 8.96, 7.64], "La13": [0.61, 5.46, 6.5], "La14": [4.09, 5.59, 7.23], "La15": [5.44, 10.59, 2.0], "La16": [10.5, 10.83, 1.85], "La17": [5.06, 8.24, 4.88], "La18": [2.74, 5.06, 3.24], "La19": [1.53, 2.1, 5.25], "La20": [10.28, 0.56, 11.14], "La21": [1.36, 2.12, 11.33], "La22": [0.82, 9.83, 11.17], "La23": [10.09, 4.97, 3.71], "La24": [1.81, 8.53, 3.94], "La25": [10.39, 3.1, 8.25], "La26": [7.29, 0.26, 8.06], "La27": [10.23, 10.38, 8.37], "La28": [7.69, 10.49, 11.68], "La29": [0.91, -0.04, 8.38], "La30": [6.61, 9.13, 8.41], "La31": [4.17, 1.62, 1.96], "La32": [3.94, 2.12, 8.11], "La33": [3.46, 7.8, 0.71], "La34": [1.84, 11.6, 1.88], "La35": [6.62, 4.45, 1.97], "La36": [7.77, 6.21, 6.21], "La37": [7.89, 10.69, 4.97], "La38": [4.38, 11.75, 5.57], "La39": [9.56, 4.2, 12.11], "La40": [11.58, 7.22, 1.03], "La41": [1.01, 6.06, 10.17], "O42": [9.82, 9.05, 0.65], "O43": [1.26, 7.61, 11.94], "O44": [11.86, 8.51, 9.18], "O45": [8.92, 2.59, 10.29], "O46": [5.72, 7.41, 7.06], "O47": [6.34, 10.86, 6.94], "O48": [0.58, 9.56, 2.28], "O49": [10.22, 6.06, 5.81], "O50": [6.15, 2.35, 3.12], "O51": [3.91, 8.79, 2.81], "O52": [0.32, 0.38, 3.64], "O53": [2.62, 3.73, 6.58], "O54": [11.26, 2.4, 12.38], "O55": [11.62, 11.53, 9.78], "O56": [3.37, 6.47, 4.98], "O57": [8.02, 0.51, 4.67], "O58": [4.53, 4.22, 9.1], "O59": [2.13, 6.62, 8.14], "O60": [2.72, 0.95, 9.76], "O61": [5.93, 1.59, 9.54], "O62": [8.09, 8.43, 10.17], "O63": [5.25, 2.86, 0.33], "O64": [6.81, 4.64, 11.18], "O65": [5.87, 10.48, 10.16], "O66": [5.72, 10.38, 4.26], "O67": [11.59, 5.16, 8.44], "O68": [8.32, 2.35, 7.31], "O69": [7.88, 10.73, 2.4], "O70": [11.08, 4.86, 1.6], "O71": [0.34, 4.13, 4.52], "O72": [11.8, 1.82, 9.55], "O73": [8.12, 6.11, 1.14], "O74": [1.67, 6.81, 2.33], "O75": [3.26, 9.58, 5.79], "O76": [7.74, 4.77, 4.2], "O77": [6.17, 4.46, 6.73], "O78": [0.59, 7.74, 5.82], "O79": [8.89, 12.37, 12.69], "O80": [10.71, 6.13, 11.22], "O81": [5.46, 1.21, 6.56], "O82": [3.86, 12.18, 3.16], "O83": [8.54, 5.4, 8.36], "O84": [1.99, 4.29, 11.29], "O85": [2.57, 0.61, 6.73], "O86": [9.27, 11.73, 6.82], "O87": [14.35, 10.63, 9.37], "O88": [2.57, 0.74, 0.43], "O89": [5.75, -0.14, 0.42], "O90": [3.02, 10.16, 12.54], "O91": [4.43, 5.47, 1.65], "O92": [7.6, 8.12, 4.58], "O93": [12.02, 11.83, 0.25], "O94": [8.65, 11.66, 9.81], "O95": [4.6, 6.82, 11.29], "O96": [10.21, 10.54, 4.2], "O97": [9.96, 2.22, 3.42], "O98": [6.44, 8.77, 0.72], "O99": [10.35, 7.37, 3.17], "O100": [0.09, 10.6, 7.09], "O101": [2.34, 2.74, 2.95], "O102": [8.15, 2.97, 0.99], "O103": [11.69, 1.76, 6.62], "O104": [8.92, 8.48, 7.31], "Ga105": [4.31, 4.54, 11.42]}}, "gap_in_hse06_ev": 4.67, "gap_in_r2scan_ev": 3.67, "levels": [{"charges": "+1/0", "above_valence_edge_in_hse06_ev": 0.7, "below_conduction_edge_in_hse06_ev": 3.97, "above_valence_edge_in_r2scan_ev": 0.07, "notes_on_hse06": ["Here a carrier lies mainly on the film's atoms beyond the defect's first neighbours at charge +1, in a trap that the film has anyway or that the defect made."]}, {"charges": "0/−1", "above_valence_edge_in_hse06_ev": 3.93, "below_conduction_edge_in_hse06_ev": 0.73, "above_valence_edge_in_r2scan_ev": 3.08, "notes_on_hse06": ["Here a carrier lies mainly on the film's atoms beyond the defect's first neighbours at charge −1, in a trap that the film has anyway or that the defect made."]}, {"charges": "−1/−2", "above_valence_edge_in_hse06_ev": 3.24, "below_conduction_edge_in_hse06_ev": 1.42, "above_valence_edge_in_r2scan_ev": 2.51, "notes_on_hse06": ["Here a carrier lies mainly on the film's atoms beyond the defect's first neighbours at charge −1, in a trap that the film has anyway or that the defect made."]}, {"charges": "0/−2", "above_valence_edge_in_hse06_ev": 3.59, "below_conduction_edge_in_hse06_ev": 1.08, "above_valence_edge_in_r2scan_ev": 2.8}], "vertical_levels": [{"from_charge": "−2", "to_charge": "−1", "above_valence_edge_in_hse06_ev": 1.48, "below_conduction_edge_in_hse06_ev": 3.19}], "states_in_hse06": [{"charge": "+1", "unpaired_electrons": 1, "carriers": "some trapped elsewhere in the film", "lowest_of_the_charges_tried_at_fermi_levels": "below 0.70 eV", "correction_included_in_hse06_ev": -0.05, "bonds_of_the_added_Ga": "O at 1.85, O at 1.86, O at 1.87, O at 1.89 Å", "atoms_with_most_spin": [{"atom": "O69", "spin": 0.66, "from_the_added_atom_angstrom": 7.6, "bonds": "La at 2.64, La at 2.66, La at 2.75, La at 2.77, La at 3.06, La at 3.06 Å"}, {"atom": "O79", "spin": 0.32, "from_the_added_atom_angstrom": 6.7, "bonds": "La at 2.48, La at 2.51, La at 2.56, La at 2.67, La at 2.93 Å"}], "other_minima": [{"uncorrected_energy_over_this_in_hse06_ev": 0.1, "unpaired_electrons": 1}, {"uncorrected_energy_over_this_in_hse06_ev": 0.3, "unpaired_electrons": 1}], "unpaired_electrons_tried_in_either_method": [1], "starts": {"HSE06": 3, "r²SCAN": 10}, "largest_force_ev_per_angstrom": 0.032, "relaxed_positions_of_atoms_that_moved_over_0.15_angstrom": {"La1": [8.29, 1.32, 2.45], "La2": [10.2, 8.3, 5.28], "La3": [0.17, 2.44, 2.2], "La4": [4.07, 11.53, 10.7], "La5": [7.14, 3.75, 9.04], "La6": [6.61, 1.67, 11.74], "La7": [10.67, -0.03, 5.36], "La8": [6.67, 6.81, 11.63], "La10": [6.95, 2.51, 5.47], "La11": [9.62, 6.7, 9.34], "La13": [0.59, 5.6, 6.57], "La14": [4.11, 5.59, 7.39], "La15": [5.29, 10.69, 1.85], "La17": [5.03, 8.06, 4.63], "La18": [2.78, 5.18, 3.61], "La23": [10.22, 4.88, 3.71], "La24": [1.7, 8.61, 4.03], "La25": [10.43, 3.06, 8.11], "La26": [7.28, 0.1, 8.16], "La27": [10.32, 10.23, 8.38], "La28": [7.73, 10.29, 11.54], "La30": [6.7, 9.03, 8.2], "La33": [3.33, 7.8, 0.86], "La35": [6.51, 4.57, 2.27], "La36": [7.74, 6.03, 6.16], "La37": [7.84, 10.84, 4.88], "O45": [8.72, 2.41, 10.5], "O46": [5.73, 7.31, 6.93], "O47": [6.32, 10.8, 6.8], "O51": [3.7, 9.0, 2.79], "O53": [2.73, 3.73, 6.75], "O56": [3.08, 6.6, 5.34], "O57": [8.29, 0.59, 4.65], "O58": [4.76, 4.35, 9.51], "O59": [2.19, 6.72, 8.25], "O62": [7.85, 8.28, 10.2], "O63": [4.98, 3.33, 0.11], "O64": [8.04, 5.31, 10.61], "O65": [5.95, 10.53, 9.95], "O66": [5.77, 10.31, 4.05], "O68": [8.29, 2.16, 7.46], "O69": [7.87, 11.15, 2.13], "O70": [11.24, 4.89, 1.6], "O71": [0.48, 4.22, 4.66], "O73": [7.91, 6.11, 1.18], "O76": [7.83, 4.59, 4.27], "O77": [6.1, 4.28, 6.86], "O78": [0.42, 7.87, 5.92], "O79": [8.75, 12.3, 12.74], "O80": [10.89, 6.07, 11.29], "O83": [8.75, 5.04, 7.99], "O84": [2.26, 4.32, 11.15], "O86": [9.18, 11.46, 6.78], "O88": [2.04, 1.25, 0.88], "O89": [5.35, 0.06, 0.32], "O91": [4.89, 6.11, 3.06], "O94": [8.78, 11.48, 9.78], "O95": [4.46, 6.17, 11.9], "O96": [10.07, 10.43, 4.1], "O97": [10.13, 2.48, 3.1], "O100": [0.05, 10.79, 6.99], "O101": [2.59, 2.89, 3.24], "O102": [7.9, 3.1, 0.92], "O104": [8.89, 8.25, 7.45], "Ga105": [4.11, 4.46, 11.26]}}, {"charge": "0", "unpaired_electrons": 0, "lowest_of_the_charges_tried_at_fermi_levels": "above 0.70 eV and below 3.59 eV", "bonds_of_the_added_Ga": "O at 1.85, O at 1.86, O at 1.88, O at 1.88 Å", "unpaired_electrons_tried_in_either_method": [0], "starts": {"HSE06": 1, "r²SCAN": 8}, "largest_force_ev_per_angstrom": 0.037, "relaxed_positions_of_atoms_that_moved_over_0.15_angstrom": {"La1": [8.31, 1.32, 2.4], "La2": [10.21, 8.3, 5.28], "La3": [0.18, 2.45, 2.21], "La4": [4.04, 11.5, 10.76], "La5": [7.16, 3.77, 9.03], "La6": [6.67, 1.63, 11.73], "La7": [10.65, -0.02, 5.39], "La8": [6.66, 6.84, 11.62], "La10": [6.96, 2.52, 5.44], "La11": [9.62, 6.73, 9.35], "La13": [0.6, 5.59, 6.58], "La14": [4.11, 5.59, 7.41], "La17": [5.0, 8.05, 4.68], "La18": [2.78, 5.19, 3.6], "La24": [1.68, 8.62, 4.04], "La27": [10.3, 10.24, 8.39], "La28": [7.7, 10.35, 11.57], "La30": [6.71, 9.05, 8.23], "La33": [3.35, 7.84, 0.86], "La35": [6.5, 4.58, 2.23], "La36": [7.74, 6.04, 6.16], "La37": [7.83, 10.79, 4.82], "O45": [8.8, 2.48, 10.42], "O51": [3.69, 9.01, 2.81], "O53": [2.73, 3.72, 6.79], "O56": [3.07, 6.58, 5.36], "O57": [8.28, 0.57, 4.6], "O58": [4.78, 4.37, 9.52], "O59": [2.19, 6.72, 8.27], "O62": [7.89, 8.32, 10.21], "O63": [4.99, 3.31, 0.12], "O64": [8.05, 5.34, 10.6], "O68": [8.31, 2.18, 7.4], "O70": [11.24, 4.91, 1.61], "O71": [0.48, 4.21, 4.65], "O73": [7.88, 6.12, 1.14], "O76": [7.83, 4.6, 4.25], "O77": [6.1, 4.3, 6.85], "O78": [0.43, 7.87, 5.92], "O79": [8.68, 12.49, 12.6], "O80": [10.9, 6.09, 11.29], "O83": [8.75, 5.07, 7.98], "O84": [2.28, 4.31, 11.14], "O86": [9.2, 11.49, 6.78], "O88": [2.05, 1.22, 0.89], "O89": [5.41, 0.02, 0.36], "O91": [4.89, 6.1, 3.08], "O94": [8.72, 11.46, 9.75], "O95": [4.46, 6.16, 11.93], "O97": [10.13, 2.49, 3.07], "O98": [6.33, 8.83, 0.6], "O100": [0.06, 10.79, 7.02], "O101": [2.61, 2.9, 3.24], "O102": [7.91, 3.12, 0.89], "O104": [8.88, 8.26, 7.45], "Ga105": [4.12, 4.45, 11.28]}}, {"charge": "−1", "unpaired_electrons": 1, "carriers": "some trapped elsewhere in the film", "correction_included_in_hse06_ev": 0.17, "bonds_of_the_added_Ga": "O at 1.86, O at 1.86, O at 1.87, O at 1.88 Å", "atoms_with_most_spin": [{"atom": "La30", "spin": 0.21, "from_the_added_atom_angstrom": 6.1, "bonds": "O at 2.30, O at 2.40, O at 2.42, O at 2.47, O at 2.50 Å"}, {"atom": "La8", "spin": 0.17, "from_the_added_atom_angstrom": 3.5, "bonds": "O at 2.28, O at 2.35, O at 2.37, O at 2.42, O at 2.43 Å"}], "other_minima": [{"uncorrected_energy_over_this_in_hse06_ev": 0.57, "unpaired_electrons": 1, "carriers": "on or beside the defect"}, {"uncorrected_energy_over_this_in_hse06_ev": 0.81, "unpaired_electrons": 1, "carriers": "on or beside the defect"}], "unpaired_electrons_tried_in_either_method": [1], "starts": {"HSE06": 3, "r²SCAN": 14}, "largest_force_ev_per_angstrom": 0.025, "relaxed_positions_of_atoms_that_moved_over_0.15_angstrom": {"La1": [8.31, 1.36, 2.39], "La2": [10.2, 8.3, 5.29], "La3": [0.2, 2.47, 2.22], "La4": [4.05, 11.46, 10.72], "La5": [7.16, 3.76, 9.03], "La6": [6.64, 1.57, 11.72], "La7": [10.62, -0.04, 5.42], "La8": [6.61, 6.86, 11.53], "La10": [6.96, 2.5, 5.45], "La11": [9.61, 6.72, 9.32], "La14": [4.13, 5.66, 7.49], "La17": [5.02, 8.03, 4.66], "La18": [2.81, 5.17, 3.67], "La24": [1.69, 8.59, 4.04], "La26": [7.25, 0.06, 8.14], "La27": [10.28, 10.24, 8.42], "La28": [7.73, 10.39, 11.55], "La30": [6.63, 8.99, 8.25], "La33": [3.38, 7.78, 0.86], "La35": [6.46, 4.61, 2.16], "La36": [7.74, 6.02, 6.13], "La37": [7.81, 10.76, 4.81], "O46": [5.76, 7.28, 6.83], "O51": [3.7, 8.96, 2.76], "O53": [2.73, 3.74, 6.8], "O56": [3.06, 6.6, 5.39], "O57": [8.28, 0.56, 4.58], "O58": [4.78, 4.36, 9.6], "O62": [7.94, 8.41, 10.2], "O63": [4.92, 3.11, 0.09], "O64": [8.05, 5.38, 10.58], "O65": [6.04, 10.72, 9.92], "O68": [8.29, 2.14, 7.4], "O70": [11.23, 4.93, 1.6], "O71": [0.47, 4.2, 4.64], "O73": [7.88, 6.1, 1.11], "O75": [3.1, 9.63, 5.76], "O76": [7.83, 4.58, 4.23], "O77": [6.07, 4.26, 6.89], "O78": [0.42, 7.86, 5.93], "O79": [8.71, 12.49, 12.63], "O80": [10.89, 6.1, 11.29], "O83": [8.74, 5.05, 7.96], "O84": [2.29, 4.35, 11.19], "O86": [9.16, 11.45, 6.79], "O88": [2.04, 1.23, 0.92], "O89": [5.43, -0.03, 0.36], "O90": [2.95, 10.28, 12.47], "O91": [4.93, 6.07, 3.19], "O94": [8.81, 11.56, 9.79], "O95": [4.62, 5.89, 12.32], "O97": [10.11, 2.52, 3.02], "O98": [6.32, 8.84, 0.54], "O100": [0.02, 10.79, 7.05], "O101": [2.63, 2.88, 3.27], "O102": [7.87, 3.11, 0.82], "O104": [8.86, 8.22, 7.44], "Ga105": [4.14, 4.38, 11.35]}}, {"charge": "−2", "unpaired_electrons": 0, "carriers": "on or beside the defect", "lowest_of_the_charges_tried_at_fermi_levels": "above 3.59 eV", "correction_included_in_hse06_ev": 0.43, "bonds_of_the_added_Ga": "O at 1.95, O at 1.96, O at 1.99, La at 3.60 Å", "other_minima": [{"uncorrected_energy_over_this_in_hse06_ev": 0.26, "unpaired_electrons": 0}], "unpaired_electrons_tried_in_either_method": [0, 2], "starts": {"HSE06": 2, "r²SCAN": 29}, "largest_force_ev_per_angstrom": 0.026, "relaxed_positions_of_atoms_that_moved_over_0.15_angstrom": {"La1": [8.27, 1.36, 2.37], "La2": [10.22, 8.34, 5.26], "La3": [0.17, 2.55, 2.21], "La4": [4.05, 11.56, 10.66], "La5": [7.22, 3.73, 9.08], "La6": [6.56, 1.55, 11.69], "La7": [10.52, -0.08, 5.48], "La8": [6.48, 6.89, 11.29], "La9": [8.19, 8.09, 2.11], "La10": [6.97, 2.53, 5.45], "La11": [9.66, 6.73, 9.35], "La13": [0.58, 5.54, 6.63], "La14": [4.24, 5.94, 7.61], "La15": [5.31, 10.56, 1.84], "La17": [5.07, 7.98, 4.55], "La18": [2.79, 5.07, 3.96], "La19": [1.41, 2.07, 5.35], "La21": [1.48, 2.29, 11.3], "La26": [7.17, 0.01, 8.11], "La27": [10.22, 10.23, 8.51], "La28": [7.69, 10.42, 11.54], "La30": [6.59, 8.91, 8.27], "La32": [4.03, 2.2, 7.94], "La33": [3.45, 7.29, 1.06], "La35": [6.35, 4.58, 1.94], "La36": [7.83, 6.06, 6.17], "La37": [7.75, 10.72, 4.75], "La38": [4.3, 11.61, 5.52], "O43": [1.43, 7.6, 12.08], "O46": [5.85, 7.29, 6.61], "O47": [6.18, 10.76, 6.79], "O51": [3.7, 8.87, 2.66], "O52": [0.32, 0.51, 3.73], "O56": [3.22, 6.68, 5.48], "O57": [8.26, 0.56, 4.58], "O58": [5.32, 7.26, 9.32], "O59": [2.08, 6.71, 8.26], "O63": [4.87, 2.97, 0.19], "O64": [8.09, 5.42, 10.59], "O65": [6.03, 10.72, 9.88], "O66": [5.6, 10.25, 4.1], "O68": [8.28, 2.11, 7.39], "O69": [7.8, 10.58, 2.28], "O70": [11.24, 4.96, 1.6], "O73": [8.01, 5.96, 1.21], "O74": [1.75, 6.66, 2.57], "O75": [2.99, 9.69, 5.74], "O76": [7.79, 4.59, 4.36], "O77": [5.86, 4.14, 7.14], "O78": [0.44, 7.82, 5.89], "O80": [10.94, 6.11, 11.32], "O83": [8.77, 5.0, 7.98], "O84": [2.4, 4.42, 11.24], "O86": [9.08, 11.35, 6.8], "O88": [2.0, 1.32, 0.96], "O89": [5.5, -0.12, 0.3], "O90": [2.88, 10.59, 12.41], "O91": [4.74, 6.05, 3.02], "O92": [7.72, 8.14, 4.44], "O95": [4.85, 5.66, 12.48], "O97": [10.03, 2.61, 2.93], "O98": [6.3, 8.78, 0.48], "O100": [-0.06, 10.74, 7.09], "O101": [2.64, 2.85, 3.37], "O102": [7.81, 3.06, 0.73], "O103": [11.64, 1.62, 6.71], "O104": [8.89, 8.14, 7.41], "Ga105": [4.35, 4.26, 11.2]}}], "notes_on_the_results": {"caution": ["This cell began to crystallise in the search, at one charge or more, by the strength of its Bragg reflections. So its levels and bonds needn't be an amorphous film's, and its searched states are given no formation energy."]}}